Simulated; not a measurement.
{"formula": "LaRh4In", "space_group": "F-43m", "property": "orbital make-up of the electronic states", "method": {"name": "r²SCAN, with Löwdin's projections of the states", "program": "our DFT code", "known_error": "In our tests on 61 crystals, our DFT code and VASP agreed within 0.05 eV on a centre and 1 point on a share nine times in ten, but another choice of orbitals often changes a share by 10 to 60% of itself, and typically moves a centre by 0.1 eV, or by 0.3 for an early metal's d and 0.7 for a metal's p."}, "notes": ["Our DFT code projects the states on free atoms' orbitals, made orthogonal by Löwdin's method, and our own script averages over energy, so counts and shares are approximate.", "A shell's centre is the mean energy of the middle 80% of its filled states, over all its element's atoms, and its marks are the means around their 10% and 90% points. Its count includes its share of the bonds, so a formally empty shell has one too.", "Energies are from the Fermi level, and states are counted down to −12 eV, or −17 for La 5d, In 5s and In 5p. A shell may have gaps between its marks, so its centre is a mean and needn't be a level. Weight in a distant band can pull a mark far out, and the centre too.", "Densities of states are of both spins, and are converged to about 5%, except beside narrow peaks and in dips. Those at the Fermi level are averaged over about 0.1 eV, so beside a steep edge they take in its tail.", "The rest of the states lies in shells that aren't named, such as most elements' outer s, or in no orbital, as between the atoms. Most metals' empty p shells aren't projected on, so their neighbours' counts and shares take in part of that weight.", "The d shell of La is wide enough to take in part of the neighbours' states, so its weight in the filled states and at the Fermi level can be too high.", "The f shell of La is empty in the free atom, so its count is mixed in from other states, and its weight in the filled states and at the Fermi level depends much on the projection.", "These states are calculated without spin–orbit coupling, which would split In 5p."], "structure": {"cell": {"a": 7.534}, "sites": [["La", "4a", 0, 0, 0], ["Rh", "16e", 0.6239, 0.6239, 0.6239], ["In", "4c", 0.25, 0.25, 0.25]], "relaxed_in": "r²SCAN", "starting_structure": "a calculated one from the Alexandria database"}, "values": {"filled_shells": {"La 5d": {"electrons_per_atom": 2.4, "centre_eV": -2.44, "lower_mark_eV": -5.2, "upper_mark_eV": -0.5}, "La 4f": {"electrons_per_atom": 0.2, "centre_eV": -1.68, "lower_mark_eV": -3.7, "upper_mark_eV": -0.3}, "Rh 4d": {"electrons_per_atom": 8.2, "centre_eV": -2.2, "lower_mark_eV": -4.2, "upper_mark_eV": -0.4}, "In 5s": {"electrons_per_atom": 1.1, "centre_eV": -5.74, "lower_mark_eV": -6.8, "upper_mark_eV": -1.3}, "In 5p": {"electrons_per_atom": 1.8, "centre_eV": -3.09, "lower_mark_eV": -7.2, "upper_mark_eV": -1.2}}, "states_at_the_fermi_level_per_eV_per_atom": 1.13, "mean_states_per_eV_per_atom_in_ranges_from_the_fermi_level": {"−1.5 to 0 eV": 1.57, "−0.3 to 0 eV": 1.62, "0 to 0.3 eV": 0.81, "0 to 1.5 eV": 0.53}, "shares_at_the_fermi_level_percent": {"Rh 4d": 80, "La 5d": 9, "In 5s": 3, "In 5p": 3, "La 4f": 1, "the rest": 4}, "states_at_the_fermi_level_per_eV_per_atom_of_its_element": {"La 5d": 0.61, "La 4f": 0.073, "Rh 4d": 1.37, "In 5s": 0.22, "In 5p": 0.17}}, "ground_state": {"method": "r²SCAN", "program": "our DFT code", "energy_above_hull_meV_per_atom": 95, "magnetic_order": "none"}, "notes_on_the_results": {"notes": ["Within 1.5 eV of the Fermi level the density of states, per eV and atom and averaged over about 0.1 eV, is highest (2.48) at −0.70 eV. It stays above half of that from −1.63 to −0.53 eV, which reaches beyond those 1.5 eV. Within 1.5 eV of the Fermi level it is lowest (0.41) at +0.90 eV."]}, "run_times": {"this_property": ["Our DFT code, r²SCAN single point with density of states (6 atoms, 8×8×8 k-mesh, 15×15×15 k-mesh for the density of states): 25 s on 4 vCPUs (AMD EPYC)."]}}